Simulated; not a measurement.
{"formula": "KYTi2O6", "space_group": "C2/c", "property": "effective masses", "method": {"name": "r²SCAN without spin–orbit coupling or phonons, as the bare bands' conductivity masses, averaged over each edge's carriers at 300 K", "program": "The DFT code and BoltzTraP2 26.3.1"}, "notes": ["A carrier's mass is the harmonic mean over directions.", "The distance to the next band is the least at one k-point, among the states within 0.1 eV of the edge.", "Coordinates of k are in the reciprocal axes of the conventional cell.", "The remaining notes are on the crystal's structure and ground state.", "In a wide-gap oxide of Ti, V, Nb, Ta, Mo or W, the gap in r²SCAN is typically 0 to 15% below the measured edge of absorption, by our tests."], "caution": "Some of these results are doubtful; see the notes after them.", "structure": {"cell": {"a": 10.625, "b": 9.902, "c": 6.022, "beta": 105.89}, "sites": [["K", "4e", 0, 0.1888, 0.25], ["Y", "4e", 0, 0.5965, 0.25], ["Ti", "8f", 0.2105, 0.0882, 0.7831], ["O", "8f", 0.1112, 0.422, 0.1293], ["O", "8f", 0.147, 0.2522, 0.7152], ["O", "8f", 0.1505, 0.0129, 0.0165]], "relaxed_in": "r²SCAN", "starting_structure": "a calculated one from the Alexandria database"}, "values": {"electron_mass_mₑ": 5.9, "electron_masses_by_direction_mₑ": {"at 3° from c": 3.0, "along b": 8.2, "at 3° from the normal to the bc plane": 17}, "electron_density_of_states_mass_mₑ": 9.3, "effective_density_of_conduction_states_at_300_K_per_cm3": 7.2e+20, "conduction_bottom_at": "near k = (0.18, 0, 0.4)", "distance_to_the_next_conduction_band_eV": 0.0, "hole_mass_mₑ": 3.0, "hole_masses_by_direction_mₑ": {"at 15° from a": 2.4, "along b": 2.6, "at 15° from the normal to the ab plane": 4.8}, "hole_density_of_states_mass_mₑ": 2.7, "effective_density_of_valence_states_at_300_K_per_cm3": 1.1e+20, "valence_top_at": "Γ", "distance_to_the_next_valence_band_eV": 0.06}, "ground_state": {"method": "r²SCAN", "program": "dft", "energy_above_hull_meV_per_atom": 20, "magnetic_order": "none"}, "notes_on_the_results": {"on_the_method": {"known_error": "We have no test on bands as narrow as its electrons', whose masses depend strongly on the functional, and whose real carriers often hop as small polarons, while in our tests the holes' masses of nine semiconductors were 13% off HSE06's."}}, "run_times": {"this_property": ["r²SCAN single point with band energies, 5 runs (20 atoms, 36 k-points): from 16 s (bands at 55 k-points) to 31 s (bands at 260 k-points) on 16 vCPUs (Intel Xeon), summing to 2.1 min.", "r²SCAN single point with band energies, 2 runs (20 atoms, 36 k-points): 16 s (bands at 1 k-point) and 29 s (bands at 19 k-points) on 4 vCPUs (Intel Xeon).", "BoltzTraP2, band interpolation and Boltzmann transport (20 atoms, 12 bands, 591 irreducible k-points): 26 s on 4 vCPUs (Intel Xeon).", "Together these used 38 vCPU-minutes."]}}